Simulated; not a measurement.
{"film": "amorphous In–Ga oxide (In:Ga = 1:1)", "defect": "an oxygen vacancy", "method": "Plane-wave PAW DFT in VASP 6.6.1, with the potentials In_d, Ga_d_GW, Zn, O and H, at 450 eV, in a periodic amorphous cell of about 72 metal atoms, made self-consistent at the one k-point (¼, ¼, ¼). Each run begins with a rough one in PBEsol, which in a charged cell gives a BRMIX warning, as it starts from neutral atoms. Every run is a single point at a structure that r²SCAN relaxed in our DFT code, in a cell that a learned potential had quenched. A defect's structure is a minimum from a search about one site. It needn't be the lowest there, nor its charge the stable one. The cell has one defect for about 100 O, and a uniform background cancels any charge. Its O are matched to the perfect film's by the least movement, which also names any vacant site, and a distance from the defect is from the nearest of that site and its H. r²SCAN and LAK are meta-GGAs, and HSE06 is a screened hybrid. A quadrupole coupling, as NMR sees it, is C_Q = eQV_zz/h, where V_zz is the largest principal value in size of the electric field gradient at the nucleus, with the atoms at rest and no spin. η is that tensor's asymmetry, from 0 to 1, and near 1 the sign of C_Q means little. Q is 2.85783 for ²H, −25.58 for ¹⁷O, 772 for ¹¹⁵In, 107 for ⁷¹Ga and 122 for ⁶⁷Zn, in mb (Pyykkö, Mol. Phys. 116, 1328, 2018), the last good to 8%. The cores are frozen, so their polarisation is left out. The atoms described are any H, any hydroxyl's O, the nearest metal to any H on metal and, where electrons are trapped, the nearby metal or pair of metals whose spheres gain most s electrons in r²SCAN. Beside an H, those must also match the metals that hold the electrons in our DFT code. If that leaves no O or no metal, the most changed one is added, which is that within 4 Å whose 1s level the defect moves most, up or down. In, Ga and Zn count as bonded to O within 2.65, 2.35 and 2.5 Å, and to H within 2.45, 2.2 and 2.25, and H to O within 1.3.", "film's_making": "The film is modelled by 8 cubic, periodic and stoichiometric cells of 180 atoms, with no surface and no hydrogen of their own. A learned potential cooled each from a melt, at 10 K/ps from 1,900 to 700 K, at no pressure. r²SCAN relaxed the cells to zero pressure, though a cube keeps a shear stress of about 1 GPa, and aged them: it put a vacancy (neutral, and +2) or a proton at each O, or a hydride beside each metal atom, relaxed, undid that and relaxed again, and kept any form that was over 0.04 eV lower with no O–O or metal–metal bond. A wider search can still find lower ones. A sputtered or ALD film isn't made so, and its structure may differ.", "known_errors": "Against PySCF's r²SCAN with all electrons in 11 small molecules, the gradients at In, Ga and Zn were on average 10 to 12% too small with the usual potentials, and 2 to 4% with semicore ones, which free the next s and p shells. With either they were about 4% too small at O, and 3% too large at H. In four cells of amorphous InGaZnO₄, semicore potentials raised In's by 10%, Ga's by 9% and Zn's by 4%. No value here is corrected for that. In five defects' cells with the usual potentials, a cutoff of 600 eV or four k-points moved an element's in r²SCAN by under 1% on average. No larger cell was tried, and no second code has repeated a film.", "lab_check": "Against seven measured couplings of Zn, Ga and O in crystalline oxides and hydroxides, r²SCAN's median miss was 20%, which misses our bar of 15%, LAK's 20% and HSE06's 18%. r²SCAN's were 20 to 26% too small at three Ga, 43% at the one Zn, and up to 17% too large at three O. With semicore potentials, which we tried afterwards, its median miss was 18%. We found none at In or H, or in a film.", "series": "Quadrupole couplings: oxygen vacancies in amorphous In–Ga oxide (In:Ga = 1:1)", "cell": {"name": "cell 5, site 99", "atoms_with_no_defect": "In36 Ga36 O108", "side_Å": 13.21, "film's_density_g/cm³": 6.02}, "charge": "0", "metals_about_the_vacant_site_in_the_perfect_film": "Ga3", "atoms_within_4_Å_of_the_defect_or_described_below,_by_their_numbers_in_this_cell,_xyz_in_Å": "the vacant site: 0.00 0.00 0.00; Ga 67: -0.38 -0.52 -1.24; Ga 43: -0.47 -1.48 1.02; O 175: 0.29 1.18 -1.51; Ga 57: 1.66 1.63 -0.33; O 112: 2.59 0.09 -0.13; O 131: -2.18 -0.18 -1.89; O 142: -2.38 -1.49 1.02; O 72: 0.41 -1.75 -2.39; O 149: 1.04 2.66 1.05; O 117: -0.04 -1.47 2.91; O 130: 0.12 -3.29 0.71; O 118: -0.47 1.26 3.13; O 166: -2.81 1.86 0.59; In 20: -3.44 -0.03 -0.17; Ga 69: 1.20 2.09 2.81; Ga 70: 0.22 2.93 -2.43; O 162: 2.77 1.11 2.49; O 94: 2.04 2.91 -1.64; O 169: -1.72 2.70 -2.32; O 99: 2.53 -2.41 1.86", "nuclei": [{"nucleus": "¹⁷O of atom 94", "is": "the most changed O within 4 Å", "neighbours_(and_how_many_O_each_metal_has)": "Ga at 1.87 Å (4 O), Ga at 1.99 Å (5 O), In at 2.06 Å (4 O)", "from_the_defect_Å": 3.91, "in_the_perfect_film": "Ga at 1.88 Å (4 O), Ga at 1.91 Å (5 O), In at 2.16 Å (5 O)", "moved_from_there_Å": 0.66, "in_the_perfect_film_in_r²SCAN": {"C_Q_MHz": 5.3, "η": 0.11}, "C_Q_MHz": {"r²SCAN": 5.28, "LAK": 4.97, "HSE06": 5.47}, "η": {"r²SCAN": 0.36, "LAK": 0.36, "HSE06": 0.35}}, {"nucleus": "⁷¹Ga of atom 43", "is": "a metal with a share of the trapped electrons", "neighbours": "O at 1.91, 1.93 and 1.94 Å; nearest metal Ga at 2.45 Å", "from_the_defect_Å": 1.86, "in_the_perfect_film": "O at 1.85, 1.86, 1.87 and 1.89 Å; nearest metal Ga at 3.13 Å", "moved_from_there_Å": 0.19, "s_electrons_gained_in_r²SCAN": 0.13, "in_the_perfect_film_in_r²SCAN": {"C_Q_MHz": -9.8, "η": 0.27}, "C_Q_MHz": {"r²SCAN": -22.9, "LAK": -24.3, "HSE06": -24.3}, "η": {"r²SCAN": 0.53, "LAK": 0.49, "HSE06": 0.52}}, {"nucleus": "⁷¹Ga of atom 67", "is": "a metal with a share of the trapped electrons", "neighbours": "O at 1.85, 1.87 and 1.94 Å; nearest metal Ga at 2.45 Å", "from_the_defect_Å": 1.4, "in_the_perfect_film": "O at 1.81, 1.85, 1.86 and 1.88 Å; nearest metal Ga at 2.83 Å", "moved_from_there_Å": 0.58, "s_electrons_gained_in_r²SCAN": 0.06, "in_the_perfect_film_in_r²SCAN": {"C_Q_MHz": 13.6, "η": 0.97}, "C_Q_MHz": {"r²SCAN": 14.0, "LAK": 14.8, "HSE06": 14.6}, "η": {"r²SCAN": 0.61, "LAK": 0.7, "HSE06": 0.66}}], "other_atoms_within_4_Å": {"columns": "the atom (and its neighbours), its distance from the defect in Å, C_Q in MHz in the perfect film in r²SCAN, the same here in r²SCAN, LAK and HSE06, and η here in r²SCAN", "rows": ["O 175 (Ga3, was InGa3) 1.94 3.49 5.11 4.76 5.31 0.56", "Ga 57 (4 O) 2.35 -26.7 18.4 18.6 19.2 0.62", "O 112 (In2Ga) 2.60 5.03 4.72 4.41 4.95 0.90", "O 131 (In2Ga2) 2.89 -3.54 3.68 3.48 3.80 0.30", "O 142 (InGa2) 2.99 5.39 4.90 4.48 5.17 0.06", "O 72 (In2Ga) 2.99 -4.25 4.63 4.29 4.89 0.83", "O 149 (InGa2) 3.04 5.15 5.01 4.57 5.28 0.64", "O 117 (Ga3) 3.26 4.57 4.02 3.80 4.23 0.56", "O 130 (In2Ga) 3.37 5.81 5.36 5.02 5.55 0.09", "O 118 (InGa2) 3.41 5.70 5.92 5.54 6.16 0.17", "O 166 (In2Ga) 3.42 5.95 5.87 5.38 6.20 0.30", "In 20 (5 O) 3.45 152 -146 -145 -155 0.84", "Ga 69 (4 O) 3.70 -12.6 13.6 13.5 13.9 0.72", "Ga 70 (5 O) 3.81 -16.8 9.1 9.1 9.4 0.43", "O 162 (In2Ga) 3.88 6.10 6.12 5.73 6.34 0.45", "O 169 (Ga3) 3.95 5.21 6.21 5.85 6.39 0.29", "O 99 (In2Ga) 3.96 6.20 6.27 5.84 6.49 0.21"]}, "run_times": ["r²SCAN ground state, with core levels and field gradients, in VASP, 2 runs (179 to 180 atoms): 792 to 884 s each on 16 vCPUs (AMD EPYC, Intel Xeon).", "LAK ground state, with core levels and field gradients, in VASP (179 atoms): 888 s on 16 vCPUs (Intel Xeon).", "HSE06 ground state, with core levels and field gradients, in VASP (179 atoms): 2,265 s on 16 vCPUs (AMD EPYC)."]}